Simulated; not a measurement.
{"formula": "Li2MgBr4", "space_group": "Cmmm", "property": "orbital make-up of the electronic states", "method": {"name": "r²SCAN, with Löwdin's projections of the states", "program": "our DFT code", "known_error": "In our tests on 61 crystals, our DFT code and VASP agreed within 0.05 eV on a centre and 1 point on a share nine times in ten, but another choice of orbitals often changes a share by 10 to 60% of itself, and typically moves a centre by 0.1 eV, or by 0.3 for an early metal's d and 0.7 for a metal's p."}, "notes": ["Our DFT code projects the states on free atoms' orbitals, made orthogonal by Löwdin's method, and our own script averages over energy, so counts and shares are approximate.", "A shell's centre is the mean energy of the middle 80% of its filled states, over all its element's atoms, and its marks are the means around their 10% and 90% points. Its count includes its share of the bonds, so a formally empty shell has one too.", "Energies are from the valence-band top, and states are counted down to −17 eV. A shell may have gaps between its marks, so its centre is a mean and needn't be a level. Weight in a distant band can pull a mark far out, and the centre too.", "The shares of the highest filled and the lowest empty state are means over any states that are degenerate with them. Those within 0.3 eV can differ, since a flatter band nearby can outweigh that state.", "These states are calculated without spin–orbit coupling, which would split Br 4p.", "The remaining notes are on the crystal's structure and ground state.", "The gap of a halide in r²SCAN is typically 25 to 35% too narrow, by our tests."], "caution": "Some of these results are doubtful; see the notes after them.", "structure": {"cell": {"a": 7.791, "b": 11.025, "c": 3.864}, "sites": [["Li", "4e", 0.25, 0.25, 0], ["Mg", "2c", 0.5, 0, 0.5], ["Br", "4g", 0.2615, 0, 0], ["Br", "4j", 0, 0.2579, 0.5]], "relaxed_in": "r²SCAN", "starting_structure": "a calculated one from the Materials Project"}, "values": {"filled_shells": {"Br 4p": {"electrons_per_atom": 5.7, "centre_eV": -1.31, "lower_mark_eV": -2.7, "upper_mark_eV": -0.3}}, "shares_within_0.3_eV_of_the_valence_band_top_percent": {"Br 4p": 99, "the rest": 1}, "shares_within_0.3_eV_of_the_conduction_band_bottom_percent": {"Br 4p": 10, "the rest": 90}, "shares_of_the_highest_filled_state_percent": {"Br 4p": 99, "the rest": 1}, "shares_of_the_lowest_empty_state_percent": {"Br 4p": 8, "the rest": 92}}, "ground_state": {"method": "r²SCAN", "program": "our DFT code", "energy_above_hull_meV_per_atom": 2, "magnetic_order": "none"}, "notes_on_the_results": {"notes": ["The rest of the states lies in shells that aren't named, such as most elements' outer s, or in no orbital, as between the atoms. At the conduction-band bottom it is so large that the named shells are a poor description. Most metals' empty p shells aren't projected on, so their neighbours' counts and shares take in part of that weight.", "The remaining notes are on the crystal's structure and ground state.", "Learned potentials relaxed some other structures of this formula and put them higher, and DFT didn't calculate them, so one may still be lower."]}, "run_times": {"this_property": ["Our DFT code, r²SCAN single point with density of states (7 atoms, 112 k-points, 1,134-point k-mesh for the density of states): 7 s on 16 vCPUs (AMD EPYC)."]}}